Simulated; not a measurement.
{"formula": "Ba3Sr4(BO3)3F5", "space_group": "P6_3mc", "property": "phonon spectrum", "method": {"name": "harmonic phonons by finite displacements in r²SCAN", "program": "Our DFT code for the forces and phonopy 4.13 for the interpolation, with our own scripts for the force constants and sums", "known_error": "In our tests of r²SCAN, 11 of 136 crystals with a measured structure had an imaginary mode, and in 7 crystals whose lowest mode was at 20i to 73i cm⁻¹, VASP's lay within 9 cm⁻¹ of it."}, "notes": ["The force constants are from frozen waves at 4 distinct wavevectors, on a superlattice that is at least 14 Å across.", "The LO–TO splitting is from Born charges and ε∞ found by perturbation theory in our DFT code with r²SCAN.", "The optical frequencies at Γ are without the shift of the longitudinal modes.", "The zone's boundary is listed only where a wave doubles the cell.", "The dispersion's lines are in the reciprocal axes of the conventional cell, and run from Γ up to the wave that doubles the primitive cell. A point with * is interpolated, which is least sure for the lowest branches, and can make a real mode imaginary. At ζ = 0 the longitudinal modes have their shift for that direction. Only the lowest and the highest modes are listed, and … stands for the rest.", "A negative frequency is an imaginary one.", "The remaining notes are on the crystal's structure and ground state.", "The gap in r²SCAN is typically 20 to 30% too narrow, by our tests."], "caution": "Some of these results are doubtful; see the notes after them.", "structure": {"cell": {"a": 10.732, "c": 7.048}, "sites": [["Ba", "6c", 0.1409, 0.8591, 0], ["Sr", "2b", "1/3", "2/3", 0.2306], ["Sr", "6c", 0.4642, 0.5358, 0.6581], ["B", "6c", 0.1889, 0.8111, 0.4383], ["O", "6c", 0.1657, 0.8343, 0.6241], ["O", "12d", 0.0906, 0.402, 0.3444], ["F", "2a", 0, 0, 0.3993], ["F", "2b", "1/3", "2/3", 0.579], ["F", "6c", 0.4223, 0.5777, -0.0169]], "relaxed_in": "r²SCAN", "starting_structure": "a measured one from the Crystallography Open Database"}, "values": {"has_imaginary_modes": true, "most_imaginary_frequency_cm-1": -93, "most_imaginary_at": "Γ", "highest_frequency_cm-1": 1321, "optical_frequencies_at_gamma_cm-1": [-93, -48, 33, 33, 60, 60, 67, 68, 68, 74, 74, 75, 78, 78, 80, 82, 86, 86, 92, 92, 95, 99, 101, 101, 113, 113, 114, 117, 118, 122, 122, 126, 128, 128, 130, 130, 131, 131, 132, 132, 133, 137, 137, 139, 139, 141, 154, 154, 163, 163, 169, 170, 170, 171, 171, 181, 184, 184, 190, 190, 190, 192, 192, 192, 192, 199, 201, 201, 204, 209, 209, 210, 210, 210, 219, 228, 228, 228, 239, 239, 239, 245, 253, 253, 261, 269, 269, 272, 272, 273, 273, 277, 277, 295, 295, 299, 299, 304, 333, 344, 344, 365, 365, 381, 391, 575, 579, 579, 581, 588, 588, 595, 596, 596, 596, 596, 605, 777, 777, 779, 779, 786, 789, 937, 937, 938, 938, 939, 943, 1244, 1244, 1256, 1259, 1260, 1264, 1264, 1284, 1287, 1287, 1306, 1306], "highest_longitudinal_frequency_at_gamma_cm-1": 1321, "frequencies_at_zone_boundary_cm-1": {"A": [-78, -78, 42, 42, 42, 42, 62, 62, 62, 62, 78, 78, 78, 78, 81, 81, 83, 83, 92, 92, 92, 92, 92, 92, 105, 105, 105, 105, 110, 110, 118, 118, 118, 118, 120, 120, 132, 132, 135, 135, 135, 135, 139, 139, 150, 150, 150, 150, 152, 152, 152, 152, 152, 152, 166, 166, 166, 166, 184, 184, 184, 184, 184, 184, 194, 194, 194, 194, 194, 194, 197, 197, 212, 212, 212, 212, 219, 219, 222, 222, 233, 233, 233, 233, 263, 263, 263, 263, 271, 271, 274, 274, 274, 274, 287, 287, 300, 300, 300, 300, 337, 337, 354, 354, 354, 354, 401, 401, 578, 578, 586, 586, 586, 586, 589, 589, 589, 589, 597, 597, 778, 778, 778, 778, 788, 788, 939, 939, 939, 939, 943, 943, 1257, 1257, 1257, 1257, 1259, 1259, 1300, 1300, 1300, 1300, 1304, 1304], "M": [-77, -54, 41, 44, 46, 48, 51, 56, 57, 62, 63, 65, 66, 70, 78, 83, 85, 85, 87, 87, 88, 92, 96, 97, 97, 99, 100, 100, 108, 110, 112, 117, 118, 121, 122, 123, 123, 125, 125, 132, 134, 138, 140, 141, 143, 146, 146, 150, 152, 153, 157, 158, 159, 160, 161, 173, 173, 176, 178, 181, 181, 183, 186, 190, 196, 197, 200, 201, 201, 202, 204, 205, 208, 210, 211, 217, 222, 227, 227, 230, 238, 239, 239, 240, 247, 253, 253, 264, 265, 271, 274, 274, 275, 276, 284, 287, 293, 296, 305, 306, 319, 327, 344, 358, 367, 369, 385, 389, 575, 579, 582, 584, 588, 590, 591, 591, 596, 597, 601, 602, 777, 778, 779, 784, 787, 787, 937, 938, 938, 938, 940, 941, 1245, 1252, 1253, 1259, 1267, 1271, 1273, 1274, 1281, 1303, 1309, 1312], "L": [-60, -60, 37, 37, 51, 51, 61, 61, 68, 68, 73, 73, 73, 73, 80, 80, 80, 80, 91, 91, 91, 91, 98, 98, 102, 102, 107, 107, 111, 111, 116, 116, 118, 118, 123, 123, 125, 125, 131, 131, 140, 140, 141, 141, 144, 144, 146, 146, 153, 153, 157, 157, 162, 162, 169, 169, 169, 169, 180, 180, 182, 182, 186, 186, 186, 186, 188, 188, 194, 194, 202, 202, 210, 210, 216, 216, 218, 218, 222, 222, 234, 234, 238, 238, 260, 260, 265, 265, 265, 265, 272, 272, 278, 278, 284, 284, 301, 301, 309, 309, 332, 332, 353, 353, 354, 354, 399, 399, 580, 580, 584, 584, 587, 587, 588, 588, 591, 591, 595, 595, 778, 778, 779, 779, 786, 786, 939, 939, 940, 940, 942, 942, 1250, 1250, 1262, 1262, 1273, 1273, 1280, 1280, 1294, 1294, 1317, 1317]}, "dispersion_cm-1": {"(ζ, 0, 0)": {"ζ = 0": [-93, -48, 0, 0, 0, 33, 33, 60, 67, 67, 68, 68, 74, 74, 75, 78, 78, 80, 82, 86, 89, "…", 1264, 1264, 1284, 1287, 1306, 1306, 1312], "ζ = 1/4*": [-87, -47, 26, 26, 38, 41, 44, 58, 59, 64, 66, 68, 68, 69, 77, "…", 1281, 1285, 1305, 1307, 1312], "ζ = 1/2": [-77, -54, 41, 44, 46, 48, 51, 56, 57, 62, 63, 65, 66, 70, 78, "…", 1274, 1281, 1303, 1309, 1311]}, "(ζ, ζ, 0)": {"ζ = 0": [-93, -48, 0, 0, 0, 33, 33, 60, 67, 67, 68, 68, 74, 74, 75, 78, 78, 80, 82, 86, 89, "…", 1264, 1264, 1284, 1287, 1306, 1306, 1312], "ζ = 1/3*": [-65, -65, 42, 42, 53, 53, 54, 55, 59, 60, 60, 63, 63, 63, 78, 78, 84, 87, 89, 89, 93, 93, 93, "…", 1266, 1266, 1266, 1276, 1276, 1278, 1302, 1311, 1311], "ζ = 1/2": [-77, -54, 41, 44, 46, 48, 51, 56, 57, 62, 63, 65, 66, 70, 78, "…", 1274, 1281, 1303, 1309, 1311]}, "(0, 0, ζ)": {"ζ = 0": [-93, -48, 0, 0, 0, 33, 33, 60, 60, 68, 68, 71, 74, 74, 75, 78, 78, 80, 82, 86, 86, 92, 92, 99, "…", 1264, 1264, 1284, 1287, 1287, 1306, 1306, 1321], "ζ = 1/4*": [-89, -60, 31, 31, 33, 33, 58, 58, 59, 69, 69, 75, 75, 77, 79, 79, 79, 81, 85, 87, 87, 91, 91, "…", 1263, 1263, 1290, 1292, 1292, 1305, 1305, 1317], "ζ = 1/2": [-78, -78, 42, 42, 42, 42, 62, 62, 62, 62, 78, 78, 78, 78, 81, 81, 83, 83, 92, 92, 92, 92, 92, 92, 105, 105, 105, 105, 110, 110, 118, 118, 118, 118, 120, 120, 132, 132, 135, 135, 135, 135, 139, 139, "…", 943, 943, 1257, 1257, 1257, 1257, 1259, 1259, 1300, 1300, 1300, 1300, 1304, 1304]}}, "density_of_states": {"bin_width_cm-1": 100, "percent_of_modes": [16, 31, 19, 7, 0, 8, 0, 4, 0, 4, 0, 0, 7, 2], "percent_imaginary": 1.4}, "mean_frequency_cm-1": null, "zero_point_energy_meV_per_atom": null, "vibrational_entropy_J_per_K_mol_atoms": null, "isochoric_heat_capacity_J_per_K_mol_atoms": null}, "ground_state": {"method": "r²SCAN", "program": "our DFT code", "energy_above_hull_meV_per_atom": 0, "magnetic_order": "none"}, "notes_on_the_results": {"notes": ["There are imaginary modes at 4 of the 4 wavevectors that were calculated. The lowest calculated mode is 93i cm⁻¹ at Γ. It has 73% of its kinetic energy on F and 21% on O, and moves the atoms mostly perpendicular to c. F moves furthest. So the crystal would distort at 0 K, unless zero-point motion prevents it. Heat can make such a structure stable, which harmonic phonons can't show.", "The sums over the modes don't count as values, since they need every mode to be real. With every imaginary mode, which is 1.4% of all, taken as a real one of the same size, the sums over the zone give a mean frequency of 359 cm⁻¹, a zero-point energy of 66.8 meV per atom, and at 298 K an entropy of 25.8 and a heat capacity of 19.3 J/(K·mol of atoms). The lowest gap in the spectrum runs from 338 to 344 cm⁻¹.", "The remaining notes are on the crystal's structure and ground state.", "The crystal's relaxation moved far from the starting structure."]}, "run_times": {"this_property": ["Our DFT code, r²SCAN single point, 130 runs: from 53 s (48 atoms, 48 k-points) to 3.1 min (96 atoms, 24 k-points) on 16 vCPUs (AMD EPYC), summing to 3.6 h.", "Our DFT code, r²SCAN DFPT permittivity and Born charges with their ground state (48 atoms, 36 k-points, further k-points of its own for the field's response): 59 s on 16 vCPUs (AMD EPYC).", "phonopy, phonon spectrum and thermal properties from given force constants (48 atoms): 8 s on 4 vCPUs (AMD EPYC).", "phonopy, phonon density of states from given force constants (48 atoms): 3 s on 4 vCPUs (AMD EPYC).", "phonopy, phonon dispersion from given force constants (48 atoms): 2 s on 4 vCPUs (AMD EPYC).", "Together these used 58 vCPU-hours."]}}